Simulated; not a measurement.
{"formula": "C14H20O6", "space_group": "P-1", "property": "relaxed structure and formation energy", "method": {"name": "r²SCAN+rVV10", "program": "dft", "known_error": "On molecular and organic crystals with hydrogen in our tests, none with a Hubbard U, it put 14 formation energies 0.1 eV per atom below their measured enthalpies, and made volumes 5% too small, on average. Its competing phases and elements may have used any of our builds. Put on one zero, their energies agreed within 0.13 meV per atom in nine of ten, but about one magnetic run in fifty ended in another state."}, "notes": ["The hull is built from a list of measured and predicted phases of these elements, in the same method. Most of those were relaxed by a learned potential and then loosely by DFT, which in a few left the potential's cell as it was.", "The formation energy leaves out zero-point energy, which matters with so much hydrogen.", "The cohesive energy is relative to free atoms, and not to free molecules.", "An organic compound can lie far above the hull and still keep, since its bonds change only over high barriers.", "The groups are judged by their atoms' distances, and leave out bonds to metals.", "A label such as C1 counts that element's sites, in the structure's order.", "The formation energy is relative to graphite, H₂ molecules and O₂ molecules.", "Our list of phases has no other structure of this formula, so none was compared.", "In a crystal of molecules, the gap in r²SCAN+rVV10 was typically 35 to 45% narrower than by G₀W₀ in our tests."], "values": {"formation_energy_eV_per_atom": -0.395, "energy_above_hull_meV_per_atom": 150, "cohesive_energy_eV_per_atom": 4.69, "band_gap_eV": 3.58, "gap_is_direct": false, "least_direct_gap_eV": 3.68, "density_g_per_cm3": 1.34, "volume_Å3_per_atom": 8.79, "magnetic_order": "none", "covalent_groups_of_non_metals_per_formula_unit": {"C14H20O6": 1}, "dimensions_of_bonding": 0, "is_polar": false, "nearest_neighbours_Å": {"H–O": 1.0, "C–H": 1.09, "C–O": 1.24, "C–C": 1.36}, "neighbours": {"C1 and C7": "3 H at 1.09 Å and 1 C at 1.51 to 1.52 Å", "C2": "2 H at 1.10 Å (104° apart) and 2 C at 1.48 and 1.50 Å (C–C–C 114°)", "C3": "3 C (1 at 1.36, 1 at 1.44 and 1 at 1.50 Å)", "C4": "1 O at 1.33 Å and 2 C at 1.36 and 1.48 Å", "C5": "2 O at 1.24 and 1.34 Å and 1 C at 1.44 Å", "C6": "1 H at 1.09 Å, 1 O at 1.46 Å and 2 C at 1.51 and 1.52 Å", "H1, H2, H3, H4, H5, H6, H7, H9 and H10": "1 C at 1.09 to 1.10 Å", "H8": "1 O at 1.00 Å, facing 1 O at 1.69 Å (O–H···O 145°)", "O1": "2 C at 1.34 and 1.46 Å (117° apart)", "O2": "1 C at 1.24 Å", "O3": "1 H at 1.00 Å and 1 C at 1.33 Å"}, "lowest_mixture_of_other_formulas": [{"formula": "H2O", "space_group": "R-3", "share_of_atoms": 0.45, "formation_energy_eV_per_atom": -1.067, "structure_is_from": "the Materials Project"}, {"formula": "C", "share_of_atoms": 0.3}, {"formula": "CH4", "space_group": "I-43m", "share_of_atoms": 0.25, "formation_energy_eV_per_atom": -0.258, "structure_is_from": "the Materials Project"}], "energy_above_that_mixture_meV_per_atom": 150}, "measured": ["Measured at 294 K: a = 6.427 Å, b = 8.346 Å, c = 8.412 Å, α = 107.08°, β = 106.43° and γ = 107.37° (Li et al., Zeitschrift für Kristallographie - New Crystal Structures, 2020; COD 8105255). The relaxed volume is 6.6% smaller. In the measured cell, the relaxed fractional coordinates put every atom but H within 0.13 Å of its measured place, and every H within 0.31 Å. A measured place of H is often rough, above all where it was found with X-rays, which hardly see H and put it too near the atom that it is bonded to.", "Measured: volume 9.40 Å³/atom (294 K, diffraction)."], "structure": {"cell": {"a": 6.396, "b": 8.243, "c": 7.877, "alpha": 103.27, "beta": 107.91, "gamma": 107.79}, "sites": [["C", "2i", 0.0077, 0.2084, 0.3699], ["C", "2i", 0.1111, 0.4048, 0.8942], ["C", "2i", 0.1025, 0.6956, 0.0728], ["C", "2i", 0.2028, 0.6064, 0.9764], ["C", "2i", 0.2115, 0.8924, 0.1503], ["C", "2i", 0.2071, 0.1646, 0.3356], ["C", "2i", 0.4295, 0.2287, 0.5176], ["H", "2i", 0.0348, 0.8468, 0.5255], ["H", "2i", 0.0695, 0.3673, 0.741], ["H", "2i", 0.0645, 0.3562, 0.4252], ["H", "2i", 0.1549, 0.8499, 0.761], ["H", "2i", 0.2607, 0.3663, 0.9511], ["H", "2i", 0.2533, 0.2183, 0.2312], ["H", "2i", 0.3838, 0.1671, 0.6174], ["H", "2i", 0.4403, 0.8236, 1.0001], ["H", "2i", 0.4305, 0.806, 0.5116], ["H", "2i", 0.5006, 0.3768, 0.5863], ["O", "2i", 0.1058, 0.9654, 0.2498], ["O", "2i", 0.3864, 0.9872, 0.1292], ["O", "2i", 0.393, 0.6899, 0.9451]], "relaxed_in": "r²SCAN+rVV10", "before_relaxation": {"source": "a measured one from the Crystallography Open Database", "space_group": "P-1", "cell": {"a": 6.427, "b": 8.346, "c": 8.412, "alpha": 107.08, "beta": 106.43, "gamma": 107.37}, "sites": [["C", "2i", 0.0258, 0.2218, 0.3817], ["C", "2i", 0.1006, 0.3987, 0.8926], ["C", "2i", 0.1035, 0.6968, 0.0705], ["C", "2i", 0.1951, 0.6012, 0.9713], ["C", "2i", 0.2133, 0.8986, 0.1485], ["C", "2i", 0.223, 0.1768, 0.3475], ["C", "2i", 0.4379, 0.2394, 0.5179], ["H", "2i", 0.023, 0.8348, 0.5431], ["H", "2i", 0.053, 0.356, 0.76], ["H", "2i", 0.0817, 0.3531, 0.4422], ["H", "2i", 0.1073, 0.824, 0.7322], ["H", "2i", 0.23, 0.362, 0.935], ["H", "2i", 0.2695, 0.2307, 0.2672], ["H", "2i", 0.384, 0.184, 0.59], ["H", "2i", 0.427, 0.806, 0.986], ["H", "2i", 0.43, 0.798, 0.52], ["H", "2i", 0.5, 0.378, 0.589], ["O", "2i", 0.1202, 0.9748, 0.2555], ["O", "2i", 0.3775, 0.9896, 0.1218], ["O", "2i", 0.38, 0.6785, 0.9328]]}}, "notes_on_the_results": {"notes": ["DFT reaches this structure both by itself and after a learned potential has taken the relaxation's first steps. No distortion of lower symmetry was looked for, except any that an order of spins or orbitals brings, so the crystal may be unstable against one.", "Its volume ends 7% smaller and its cell's c ends 6% shorter than in the measured structure from which it began. The calculation leaves out thermal and zero-point expansion.", "The strongest bonds, judged by their lengths, form separate C₁₄H₂₀O₆ groups, and the shortest contact between those is H–H at 2.16 Å. Between atoms other than H it is O–O at 2.85 Å.", "No moments survive from a start with parallel spins.", "The band gap is indirect, from the zone-boundary point k = (0, 0, 0.5) to a point near k = (−0.47, 0.29, 0.5). The least direct gap lies at the zone-boundary point k = (0, 0, 0.5). Here k is in the reciprocal axes of the conventional cell."]}, "run_times": {"relaxation_and_ground_state": ["The learned potential PET-MAD, first guess at the structure, which DFT may not use (40 atoms): 28 s on 4 vCPUs (AMD EPYC).", "r²SCAN+rVV10 single point, 2 runs (40 atoms, 36 k-points, spin-polarised): 18 to 31 s each on 16 vCPUs (Intel Xeon).", "r²SCAN+rVV10 relaxation, 5 runs (40 atoms): from 7 s (3×3×3 k-mesh, 2 steps) to 30 s (36 k-points, 16 steps) on 16 vCPUs (Intel Xeon), summing to 90 s.", "r²SCAN+rVV10 single point with band energies, 3 runs (40 atoms, 36 k-points): from 13 s (bands at 53 k-points) to 23 s (bands at 45 k-points) on 16 vCPUs (Intel Xeon), summing to 59 s.", "Together these used 55 vCPU-minutes."]}}